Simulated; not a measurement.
{"formula": "Ca5LaIn6", "space_group": "Cmmm", "property": "plasma frequency and Fermi velocity", "method": {"name": "r²SCAN", "program": "The DFT code and BoltzTraP2 26.3.1", "known_error": "In our tests on 28 metals, its plasma frequencies missed the measured ones by 13% in the median and were mostly too high, most of all in the magnets Fe and FeSn, at 1.7 and 2.6 times the measured."}, "notes": ["BoltzTraP2 interpolated the bands from 707 irreducible k-points. The sums over the Fermi surface are at 300 K, without spin–orbit coupling. The plasma frequency is Drude's, unscreened. All electrons are taken to have one mean free path λ, which isn't calculated. Correlations that make electrons heavier are left out."], "values": {"plasma_frequency_eV": 4.48, "rms_fermi_velocity_1e5_m_per_s": 7.06, "resistivity_times_mean_free_path_1e-16_ohm_m2": 18.1, "lowest_plasma_frequency_eV": 4.16, "highest_plasma_frequency_eV": 4.77, "resistivity_times_mean_free_path_along_best_axis_1e-16_ohm_m2": 15.9, "resistivity_times_mean_free_path_along_worst_axis_1e-16_ohm_m2": 21.0}, "structure": {"cell": {"a": 5.481, "b": 16.457, "c": 7.659}, "sites": [["Ca", "2a", 0, 0, 0], ["Ca", "4i", 0, 0.3346, 0], ["Ca", "4j", 0, 0.3305, 0.5], ["La", "2d", 0, 0, 0.5], ["In", "4l", 0, 0.5, 0.2421], ["In", "8n", 0, 0.1683, 0.2406]], "relaxed_in": "r²SCAN", "starting_structure": "a calculated one from the Alexandria database"}, "ground_state": {"method": "r²SCAN", "program": "dft", "energy_above_hull_meV_per_atom": 6, "magnetic_order": "none"}, "notes_on_the_results": {"notes": ["The plasma frequency is 4.77 eV along b, 4.49 along a and 4.16 along c, with a root mean square of 4.48. On their own k-mesh, these sums have 0.44 states per eV and atom at the Fermi level.", "The resistivity times λ is 15.9 × 10⁻¹⁶ Ω m² along b, 17.9 along a and 21.0 along c, with a harmonic mean of 18.1."]}, "run_times": {"this_property": ["r²SCAN single point with band energies, 7 runs (12 atoms, 144 k-points): from 13 s (bands at 50 k-points) to 39 s (bands at 707 k-points) on 16 vCPUs (AMD EPYC), summing to 2.9 min.", "BoltzTraP2, band interpolation and Boltzmann transport, 4 runs (12 atoms, 7 bands): from 4 s (285 irreducible k-points) to 5 s (707 irreducible k-points) on 4 vCPUs (AMD EPYC), summing to 19 s.", "Together these used 47 vCPU-minutes."]}}